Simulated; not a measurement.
{"formula": "V6CrGe", "space_group": "Pm-3", "property": "magnetic moments under pressure", "method": {"name": "r²SCAN, from cells of slightly less and more volume with the shape and atoms relaxed, at 0 K", "program": "dft", "known_error": "In our tests of r²SCAN on three strongly magnetic metals, the net moment's fall with pressure was within 12% of the measured one in two of them, but three times too small in YFe₂, and in 29 crystals whose d ln m/d ln V was 1 or more, another meta-GGA found no magnetic order in half, and typically differed by a factor of two in the rest."}, "notes": ["The remaining notes are on the crystal's structure and ground state.", "r²SCAN puts the magnetic metals Cr, Fe and Co too low in energy beside many of their compounds, so one that has been made can seem unstable, most of all where that element is among its competing phases.", "r²SCAN can give a metal moments that are too large, or that the real one lacks, and can choose the wrong order."], "structure": {"cell": {"a": 4.723}, "sites": [["V", "6f", 0.2435, 0, 0.5], ["Cr", "1a", 0, 0, 0], ["Ge", "1b", 0.5, 0.5, 0.5]], "relaxed_in": "r²SCAN", "starting_structure": "a calculated one from the Alexandria database"}, "values": {"log_moment_slope_with_log_volume": 4.6, "hydrostatic_bulk_modulus_GPa": 179}, "ground_state": {"method": "r²SCAN", "program": "dft", "energy_above_hull_meV_per_atom": 19, "magnetic_order": "ferrimagnetic"}, "notes_on_the_results": {"notes": ["With 2% less and more volume (steps of 0.02 in ln V), and the shape and atoms relaxed, in the same magnetic order, the pressure changes by +3.72 and −3.43 GPa, which is a bulk modulus of 179 GPa.", "The integral of the spin density's size, which is 0.50 μB per atom, changes by −9.56% when squeezed and by +8.85% when stretched, so d ln m/d ln V is 4.60. The net moment changes by +0.050 and −0.045 μB per formula unit."]}, "run_times": {"this_property": ["r²SCAN relaxation in a fixed cell, 3 runs (8 atoms, 864 k-points, spin-polarised, 1 step): 9 s each on 16 vCPUs (AMD EPYC), summing to 27 s."]}}